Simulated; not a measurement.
{"formula": "GaAs", "space_group": "F-43m", "property": "point defect", "of": {"defect": "As vacancy"}, "method": {"name": "r²SCAN supercell at one k-point, searched from several starting structures in PBEsol, corrected for its size, and set against HSE06's band edges, with the energies of the states that are stable or nearly so from a larger supercell of 128 atoms", "program": "VASP 6.6.1, with our DFT code for the band edges and the permittivity, and pydefect 0.10.1 for the correction", "known_error": "Seven anion vacancies' levels were 0.6 eV from measured ones on average; formation energies were 0.5 eV off for Schottky and Frenkel pairs, nearly all in halides, and a like calculation of neutral oxygen vacancies was 0.8 eV off; those tests had no larger supercell."}, "caution": "Some of these results are doubtful; see the notes after them.", "structure": {"cell": {"a": 5.666}, "sites": [["Ga", "4a", 0, 0, 0], ["As", "4c", 0.25, 0.25, 0.25]], "relaxed_in": "r²SCAN", "starting_structure": "a measured one from the Crystallography Open Database"}, "values": {"host_band_gap_eV": 1.35, "stable_charges": [1, 0, -1, -3], "transition_levels": [{"charges": "+1/0", "above_valence_band_eV": 0.73, "below_conduction_band_eV": 0.62}, {"charges": "0/-1", "above_valence_band_eV": 0.9, "below_conduction_band_eV": 0.45}, {"charges": "-1/-3", "above_valence_band_eV": 0.97, "below_conduction_band_eV": 0.38}], "formation_energy_with_fermi_level_at_valence_band_top_eV": {"+1": 2.1, "0": 2.83, "-1": 3.73, "-2": 4.86, "-3": 5.67}, "formation_energy_with_fermi_level_in_mid_gap_eV": 2.77, "growth_for_these_energies": {"favours_the_defect": "most", "chemical_potentials_from_elements_at_0_K_eV": {"As": -0.91}, "in_equilibrium_with": ["elemental Ga"]}, "opposite_growth": {"chemical_potentials_from_elements_at_0_K_eV": {"As": 0.0}, "in_equilibrium_with": ["elemental As"], "adds_to_formation_energy_eV": 0.91}, "unpaired_electrons": {"+1": 0, "0": 1, "-1": 0, "-3": 0}, "capture_of_a_carrier": {"charge_before": 0, "captures": "hole", "zero_phonon_line_eV": 0.73, "relaxation_energy_eV": 0.56, "mean_phonon_energy_meV": 12, "huang_rhys_factor": 46.7, "classical_barrier_to_nonradiative_capture_eV": 0.01, "emission_peak_if_radiative_eV": null, "emission_width_at_300_K_eV": null}}, "ground_state": {"method": "r²SCAN", "program": "our DFT code", "energy_above_hull_meV_per_atom": 0, "magnetic_order": "none"}, "notes_on_the_results": {"notes": ["Charges from +3 to −3 were calculated, in a supercell of 54 atoms whose images lie 12.0 Å apart. There, at one mean-value k-point, away from Γ, VASP relaxed 21 defect structures with PBEsol, and then, with r²SCAN, the best at each charge that the defect held. A relaxation stops, often at its first step in the second functional, once it is predicted to gain under 4 meV more in the first or 8 meV in the second, and that gain is counted. One that runs out of steps may have up to 50 meV left. The size correction (after Kumagai and Oba) uses a static permittivity of 13.6.", "Aligned by the mean electrostatic potential, HSE06's valence-band top lies 0.16 eV below r²SCAN's, and its conduction-band bottom 0.25 eV above r²SCAN's, whose gap is 0.94 eV with the supercell's settings. Unless it is said below, a deep level stays put while those edges move, so its depth changes by that edge's shift.", "With r²SCAN, VASP also relaxed the states that are stable or nearly so in a larger supercell, of 128 atoms whose images lie 16.0 Å apart, and corrected them likewise. That changed their energies by +0.06 eV at +1, +0.03 eV at 0, −0.08 eV at 0 with the electron trapped, +0.30 eV at −1, +0.41 eV at −2 and +0.50 eV at −3. The results include those changes, while the structures, the relaxation that follows a capture and any other state's energy are the first cell's. Counting from the valence-band top, the first cell alone gave (+1/−1) at 0.69 eV; (−1/−3) at 0.87 eV.", "The level (−1/−3) takes more than one electron at once (negative U), and there the charge −2 lies 0.16 eV higher.", "At a charge of +1, its 4 nearest Ga (at first 2.45 Å away) move by up to 0.4 Å outwards and 0.3 Å inwards. At a charge of 0, with one unpaired electron and 53% of the atoms' spin on two Ga, its 4 nearest Ga (at first 2.45 Å away) move by up to 0.3 Å outwards and 0.5 Å inwards. At a charge of −1, one Ga atom nearby moves 1.0 Å towards the site, and then has 3 As at 2.59 to 2.83 Å and 2 Ga at 2.72 to 2.76 Å. At a charge of −3, one Ga atom nearby moves 2.6 Å, into the empty site, and then has 3 Ga at 2.39 Å.", "At a charge of 0 the defect can capture a hole from the valence-band top, which frees 0.73 eV. The atoms then move, by 10.8 amu^½ Å in mass-weighted distance, and give 0.56 eV to phonons, so the emission peaks at 0.17 eV. Of that relaxation, 0.03 eV is the correction for the cell's size, mostly for the ions' polarisation beyond it. The motion and its forces are only those within the cell. By the forces that set off that motion, the phonons' mean energy is 12 meV, and so the Huang–Rhys factor is 47. That makes the band 0.19 eV wide at half its height in the cold, and 0.40 eV at 300 K. The two states' parabolas cross 0.01 eV up, which is the classical barrier to capture without light. Any error in HSE06's gap passes into these energies. Stiff modes rule the phonons' mean energy, so the Huang–Rhys factor is a lower bound. By these energies so much of what the capture frees goes to phonons that it would hardly give light, so its peak and width are only for information. In our tests in GaN, this method's emission peaks were 0.15 to 0.9 eV too low.", "The size correction reaches 1.5 eV in the first supercell, so the energy at a charge of −3 is less sure. The charge 0 is stable by only 0.08 eV, which is within this method's error, so it may not be stable at all. At a charge of −3 it has in effect become Ga on As's site beside a vacancy of Ga. No barrier to that change was calculated, so a plain vacancy may persist, with other levels. Only the nearest neighbours are listed, so longer bonds may be left out.", "The remaining notes are on the crystal's structure and ground state.", "At its size, the gap in r²SCAN is typically 20 to 40% too narrow, by our tests, and can be under half the real one."]}, "run_times": {"this_property": ["Our DFT code, r²SCAN single point (2 atoms, 6×6×6 k-mesh): 3 s on 4 vCPUs (AMD EPYC).", "Our DFT code, HSE06 single point with band energies (2 atoms, 7×7×7 k-mesh, bands at 1 k-point): 8 s on 16 vCPUs (AMD EPYC).", "Our DFT code, r²SCAN single point with band energies (2 atoms, 7×7×7 k-mesh, bands at 4 k-points): 4 s on 4 vCPUs (AMD EPYC).", "Our DFT code, r²SCAN DFPT Γ-point phonons, permittivity and Born charges with their ground state (2 atoms, 8×8×8 k-mesh, 8×8×8 k-mesh for the density and further k-points of its own for the field's response): 16 s on 4 vCPUs (Intel Xeon).", "pydefect, finite-size charge corrections, 32 runs: 2 to 4 s each on 4 vCPUs, summing to 70 s.", "Its runs, timed or not, include those on the perfect crystal, and any on an element, but not those behind its hull of competing phases."]}}